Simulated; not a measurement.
{"formula": "HoMn4Al8", "space_group": "I4/mmm", "property": "orbital make-up of the electronic states", "method": {"name": "r²SCAN, with Löwdin's projections of the states", "program": "our DFT code", "known_error": "In our tests on 61 crystals, our DFT code and VASP agreed within 0.05 eV on a centre and 1 point on a share nine times in ten, but another choice of orbitals often changes a share by 10 to 60% of itself, and typically moves a centre by 0.1 eV, or by 0.3 for an early metal's d and 0.7 for a metal's p."}, "notes": ["Our DFT code projects the states on free atoms' orbitals, made orthogonal by Löwdin's method, and our own script averages over energy, so counts and shares are approximate.", "A shell's centre is the mean energy of the middle 80% of its filled states, over all its element's atoms, and its marks are the means around their 10% and 90% points. Its count includes its share of the bonds, so a formally empty shell has one too.", "Energies are from the Fermi level, and states are counted down to −12 eV, or −17 for Ho 5d and Al 3p. A shell may have gaps between its marks, so its centre is a mean and needn't be a level. Weight in a distant band can pull a mark far out, and the centre too.", "Densities of states are of both spins, and are converged to about 5%, except beside narrow peaks and in dips. Those at the Fermi level are averaged over about 0.1 eV, so beside a steep edge they take in its tail.", "The rest of the states lies in shells that aren't named, such as most elements' outer s, or in no orbital, as between the atoms. Most metals' empty p shells aren't projected on, so their neighbours' counts and shares take in part of that weight.", "The d shell of Ho is wide enough to take in part of the neighbours' states, so its weight in the filled states and at the Fermi level can be too high.", "The remaining notes are on the crystal's structure and ground state.", "Ho is calculated as trivalent, with its 4f electrons held in the core, so their moment and levels are left out. Its PAW file is pslibrary's, regenerated with an added f projector that was set by agreement with VASP.", "A non-collinear magnetic order, of which none was calculated, may be lower.", "r²SCAN can give a metal moments that are too large, or that the real one lacks, and can choose the wrong order."], "caution": "The crystal's structure or ground state is in some doubt; see the notes after the results.", "values": {"filled_shells": {"Ho 5d": {"electrons_per_atom": 2.4, "centre_eV": -2.52, "lower_mark_eV": -6.1, "upper_mark_eV": -0.6}, "Mn 3d": {"electrons_per_atom": 5.9, "centre_eV": -2.39, "lower_mark_eV": -4.1, "upper_mark_eV": -0.6}, "Al 3p": {"electrons_per_atom": 2.3, "centre_eV": -3.65, "lower_mark_eV": -7.7, "upper_mark_eV": -0.9}}, "states_at_the_fermi_level_per_eV_per_atom": 0.29, "mean_states_per_eV_per_atom_in_ranges_from_the_fermi_level": {"−1.5 to 0 eV": 0.61, "−0.3 to 0 eV": 0.42, "0 to 0.3 eV": 0.28, "0 to 1.5 eV": 0.56}, "shares_at_the_fermi_level_percent": {"Mn 3d": 53, "Al 3p": 25, "Ho 5d": 7, "the rest": 14}, "states_at_the_fermi_level_per_eV_per_atom_of_its_element": {"Ho 5d": 0.28, "Mn 3d": 0.51, "Al 3p": 0.12}}, "structure": {"cell": {"a": 8.874, "c": 5.08}, "sites": [["Ho", "2a", 0, 0, 0], ["Mn", "8f", 0.25, 0.25, 0.25], ["Al", "8i", 0.3417, 0, 0], ["Al", "8j", 0.2793, 0.5, 0]], "relaxed_in": "r²SCAN", "starting_structure": "a calculated one from the Materials Project"}, "ground_state": {"method": "r²SCAN", "program": "our DFT code", "energy_above_hull_meV_per_atom": 0, "magnetic_order_without_4f_moments": "antiferromagnetic"}, "notes_on_the_results": {"notes": ["Within 1.5 eV of the Fermi level the density of states, per eV and atom and averaged over about 0.1 eV, is highest (0.78) at −1.30 eV. Within 1.5 eV of the Fermi level it is lowest (0.27) at +0.10 eV.", "The remaining notes are on the crystal's structure and ground state.", "Against the structure on which the magnetic orders were first compared, the lowest one's relaxation strains the crystal by up to 2.3% and shifts atoms by up to 0.04 Å."]}, "run_times": {"this_property": ["Our DFT code, r²SCAN single point with density of states (26 atoms, 112 k-points, 832-point k-mesh for the density of states, spin-polarised): 50 s on 16 vCPUs (AMD EPYC)."]}}